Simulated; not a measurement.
{"series": "Capture at the (+1/0) level of P_Ge in SiGe, ordered as zinc blende (the real alloy is random), alone and with a neighbouring defect", "what_changes": "the neighbour", "about": "These values are gathered from the members' own records, and the series may have further members that aren't given here. A pair of members is compared in the methods that have both. The methods disagree on it if two put it in opposite orders, each by more than any stated margin, and it's otherwise too close to tell if one is within that margin. Signs are counted likewise. A percentage is null where the mean size is within the margin. Agreement between methods doesn't show that they're right.", "quantities": [{"quantity": "the level above the valence band, in eV", "methods_and_checks": ["DFT, in supercells of 120 to 224 sites, with the screened hybrid HSE06, r²SCAN with 1/ε∞ of exact exchange (DD-r²SCAN), the middle-range hybrid HISS and plain r²SCAN. Each has its own band edges and its own curves, along the line between the two charges' minima. A small v is a vacancy. HSE06's levels passed their lab check, missing 55 measured ones, mostly in Si, Ge and GaN, by 0.13 eV on average (10% of the gap), while HISS's and r²SCAN's failed it. HSE06's differences within a host missed by 0.14 eV, nearly their own mean size, its only three in oxides were about 0.4 eV too shallow, and no gate oxide or silicon nitride was checked."], "members": [{"member": "P_Ge–v_Si", "note": "It's outside the gap in r²SCAN."}, {"member": "C_Si–P_Ge", "note": "Its own record has further notes. The search for starts, in HSE06 or r²SCAN, met a state well under its own lowest C_Si–P_Ge(+1), at this charge or another, in which the host had rearranged further or another defect had formed. That state wasn't taken as a start. The search for starts, in HSE06 or r²SCAN, met a state well under its own lowest C_Si–P_Ge(0), at this charge or another, in which the host had rearranged further or another defect had formed. That state wasn't taken as a start.", "HSE06": 0.61, "DD-r²SCAN": 0.44, "r²SCAN": 0.31}, {"member": "P_Ge–P_Si", "HSE06": 0.52, "DD-r²SCAN": 0.51, "r²SCAN": 0.34}, {"member": "P_Ge–Sb_Si", "note": "Its own record has further notes. In P_Ge–Sb_Si(0), P has left its site.", "HSE06": 0.6, "DD-r²SCAN": 0.62, "r²SCAN": 0.44}]}, {"quantity": "the mean of the two charges' relaxation energies, in eV", "methods_and_checks": ["DFT, in supercells of 120 to 224 sites, with the screened hybrid HSE06, r²SCAN with 1/ε∞ of exact exchange (DD-r²SCAN), the middle-range hybrid HISS and plain r²SCAN. Each has its own band edges and its own curves, along the line between the two charges' minima. A small v is a vacancy. These missed their lab check: 20 in HSE06, mostly in GaN, were too large by 0.17 eV on average (53% of their mean), as an offset and not a factor, though changes within a host were good to 28%."], "members": [{"member": "P_Ge–v_Si"}, {"member": "C_Si–P_Ge", "note": "Its own record has further notes. HSE06's, DD-r²SCAN's, HISS's and r²SCAN's rest on an extended curve.", "HSE06": 0.75, "DD-r²SCAN": 0.72, "r²SCAN": 0.6}, {"member": "P_Ge–P_Si", "r²SCAN": 0.16}, {"member": "P_Ge–Sb_Si", "note": "Its own record has further notes. In P_Ge–Sb_Si(0), P has left its site.", "HSE06": 0.51, "DD-r²SCAN": 0.45, "r²SCAN": 0.41}]}, {"quantity": "the classical barrier to capturing an electron, in eV, where the level is in the gap and the curves give one under 2.5", "methods_and_checks": ["DFT, in supercells of 120 to 224 sites, with the screened hybrid HSE06, r²SCAN with 1/ε∞ of exact exchange (DD-r²SCAN), the middle-range hybrid HISS and plain r²SCAN. Each has its own band edges and its own curves, along the line between the two charges' minima. A small v is a vacancy. These missed their lab check: half of 16 in HSE06 were 0.12 to 2.3 eV where the measured activation energy is under 0.09, so a high one doesn't show that the real capture is slow."], "members": [{"member": "P_Ge–v_Si", "note": "HSE06's rests on an extended curve."}, {"member": "C_Si–P_Ge", "note": "Its own record has further notes. HSE06's, DD-r²SCAN's, HISS's and r²SCAN's rest on an extended curve.", "HSE06": 0.03, "DD-r²SCAN": 0.0, "r²SCAN": 0.02}, {"member": "P_Ge–P_Si", "note": "HSE06's, HISS's and r²SCAN's rest on an extended curve."}, {"member": "P_Ge–Sb_Si", "note": "Its own record has further notes. In P_Ge–Sb_Si(0), P has left its site. HSE06's, DD-r²SCAN's, HISS's and r²SCAN's rest on an extended curve.", "HSE06": 0.06, "r²SCAN": 0.04}]}, {"quantity": "the classical barrier to capturing a hole, in eV, where the level is in the gap and the curves give one under 2.5", "methods_and_checks": ["DFT, in supercells of 120 to 224 sites, with the screened hybrid HSE06, r²SCAN with 1/ε∞ of exact exchange (DD-r²SCAN), the middle-range hybrid HISS and plain r²SCAN. Each has its own band edges and its own curves, along the line between the two charges' minima. A small v is a vacancy. These missed their lab check: half of 16 in HSE06 were 0.12 to 2.3 eV where the measured activation energy is under 0.09, so a high one doesn't show that the real capture is slow."], "members": [{"member": "P_Ge–v_Si", "note": "HISS's rests on an extended curve.", "HSE06": 0.0}, {"member": "C_Si–P_Ge", "note": "Its own record has further notes.", "HSE06": 0.07}, {"member": "P_Ge–P_Si", "note": "HSE06's and DD-r²SCAN's rest on an extended curve.", "r²SCAN": 0.05}, {"member": "P_Ge–Sb_Si", "note": "Its own record has further notes. In P_Ge–Sb_Si(0), P has left its site. HISS's rests on an extended curve.", "HSE06": 0.0, "DD-r²SCAN": 0.0, "r²SCAN": 0.01}]}]}